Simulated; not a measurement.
{"material": "LaRh₂ on CdTe(110)", "family": "metallic compounds on III–V and II–VI semiconductors", "design": {"semiconductor": "CdTe", "face": "(110)", "contact": "LaRh2"}, "name": "LaRh₂ on CdTe(110)", "semiconductor": "CdTe", "semiconductor_face": "(110)", "contact": "LaRh2", "contact_structure": "relaxed from COD 1539384", "contact_space_group": "Fd-3m", "spin": "none, so any magnetic order is left out", "terminating_element": null, "segregated_element": null, "method": "Periodic cells of alternating semiconductor and contact, each with two interfaces and its own orientation of the contact, which takes the strain. The learned potential PET-MAD chose each cell's endings and arrangement. Our DFT code then relaxed all but the semiconductor's middle in r²SCAN (PAW, 480 eV). A barrier joins r²SCAN's Fermi level to the bulk's HSE06 band edges through the electrostatic potential in that middle, with spin–orbit coupling in the valence edge. It and the interface energy are means of the cell's two interfaces. The interface energy is against the bulk semiconductor and the strained contact, whose strain energy is the learned potential's, at the chemical potentials given, and against the pure element for any added atoms. A relaxation has settled once its forces are under 0.12 eV/Å and the next step promises under 0.03 eV, or once they are under 0.35 eV/Å and two steps have gained under 0.03 eV.", "check_against_measurements": {"summary": "This method failed its comparison with measurements on such contacts. Against 47 published barriers of cleanly laid contacts on III–V crystals, nearly all pure metals and two on an antimony-covered face, it was 0.30 eV off (root mean square), and 0.19 eV too low on average. The difference between two contacts on one crystal was 0.22 eV off, which is worse than the 0.17 eV of predicting none, though the difference between two semiconductors under one metal did beat that. These compounds, the ordered alloys and interface energies are unchecked. So these values are this method's, and aren't known to be a real contact's.", "properties": {}}, "notes": ["every interface is clean and at 0 K; the search lets the outer 3 to 4 Å of each crystal mix, which for a reactive metal can take up most or all of the contact, as that may be only 11 Å thick", "the search is short and can miss the lowest arrangement, and the barriers have no image lowering or band bending", "the k-mesh is shifted to leave out the zone's centre, so states at a band's very edge aren't sampled; a negative barrier means that the Fermi level lies in the band, and its size is rough", "VASP supplied the band edges' small steps from the k-mesh to the true extrema, and the spin–orbit shift", "the comparison with measurements above has no II–VI crystal; in a separate one, electron barriers on ZnS, ZnTe and CdTe were nearly 0.4 eV too low"], "caution": "Some of these results are doubtful; see the notes after them.", "electron_barrier_eV": 0.08, "hole_barrier_eV": 1.17, "hse06_band_gap_eV": 1.24, "interface_energy_J_per_m2": -0.32, "values_are": "means over the cells", "cells_without_a_result": 0, "barrier_standard_error_eV": 0.14, "barrier_standard_error_is": "from the 0.14 eV by which such a contact's cells usually scatter", "chemical_potentials_against_the_elements_eV": {"Cd": -0.57, "Te": -0.57, "La": -1.1, "Rh": -0.55}, "cells": [{"contact_face": "(110)", "contact_strains_percent": [5.0, 5.0], "area_angstrom2": 91.3, "formula": "Cd31La24Rh40Te37", "electron_barrier_eV": 0.08, "hole_barrier_eV": 1.17, "interface_energy_J_per_m2": -0.32, "rough_electron_barriers_at_the_semiconductors_upper_and_lower_faces_from_the_field_in_its_middle_eV": [0.02, 0.13], "k_mesh": [4, 2, 1], "largest_force_eV_per_angstrom": 0.092, "relaxation_settled": true, "thickest_mixed_layer_angstrom": 2.7, "contact_atoms": 64, "contact_atoms_over_3.6_angstrom_from_the_semiconductors": 38, "structure_from_the_learned_potential": {"lattice_angstrom": [[4.639, 6.561, 0.0], [-9.278, 6.561, 0.0], [-4.741, -0.303, 40.914]], "species": ["La", "La", "La", "Rh", "Rh", "Rh", "Rh", "La", "Rh", "Rh", "Rh", "Rh", "Te", "La", "Rh", "La", "Cd", "Cd", "La", "Te", "Te", "La", "Te", "Te", "Te", "Cd", "Cd", "Te", "Te", "Te", "Cd", "Cd", "Cd", "Te", "Te", "Te", "Cd", "Cd", "Cd", "Te", "Te", "Te", "Cd", "Cd", "Cd", "Te", "Te", "Te", "Cd", "Cd", "Cd", "Te", "Te", "Te", "Cd", "Cd", "Cd", "Te", "Te", "Te", "Cd", "Cd", "Cd", "Te", "Te", "Te", "Cd", "Cd", "Cd", "Cd", "Te", "Te", "Cd", "Cd", "Te", "Cd", "Te", "Cd", "Cd", "Te", "Te", "La", "Te", "Te", "Te", "Te", "La", "Rh", "Rh", "La", "La", "Rh", "Rh", "La", "Rh", "Rh", "Rh", "La", "Rh", "Rh", "La", "Rh", "Rh", "La", "Rh", "Rh", "Rh", "Rh", "Rh", "Rh", "Rh", "Rh", "La", "La", "La", "La", "Rh", "Rh", "Rh", "Rh", "Rh", "Rh", "Rh", "Rh", "La", "La", "La", "La", "Rh", "Rh", "Rh", "Rh"], "cartesian_positions_angstrom": [[-0.909, 5.778, -15.222], [0.67, 2.6, -15.153], [-5.114, 8.788, -15.121], [-2.318, 10.623, -15.224], [-4.538, 12.226, -15.081], [0.011, 9.036, -15.151], [2.321, 7.332, -15.008], [-4.415, 5.345, -14.778], [-2.247, 8.305, -13.718], [-7.068, 6.453, -13.645], [2.849, 4.588, -13.57], [-2.363, 3.197, -13.661], [1.026, 6.34, -12.841], [-0.518, 0.648, -12.508], [-0.034, 3.933, -12.605], [-3.231, 10.087, -12.343], [-6.95, 8.81, -12.229], [-2.3, 5.905, -12.31], [0.489, 9.234, -11.936], [-5.511, 5.638, -11.649], [-5.734, 11.152, -10.735], [0.234, 4.188, -10.158], [-2.163, 8.166, -9.64], [-2.155, 2.019, -9.387], [-7.276, 8.137, -9.189], [-4.623, 6.876, -9.179], [-0.281, 0.004, -8.708], [-4.683, 4.983, -7.045], [-4.616, 11.227, -6.761], [-0.006, 5.117, -7.066], [-2.183, 9.599, -7.155], [-7.113, 9.884, -6.851], [-2.299, 3.414, -6.848], [-2.32, 8.201, -4.639], [-6.959, 8.201, -4.639], [-2.32, 1.64, -4.639], [-4.639, 6.561, -4.639], [-9.278, 6.561, -4.639], [0.0, 6.561, -4.639], [-4.639, 4.92, -2.32], [-4.639, 11.481, -2.32], [0.0, 4.92, -2.32], [-2.32, 9.841, -2.32], [-6.959, 9.841, -2.32], [-2.32, 3.28, -2.32], [-2.32, 8.201, 0.0], [-6.959, 8.201, 0.0], [-2.32, 1.64, 0.0], [-4.639, 6.561, 0.0], [-9.278, 6.561, 0.0], [0.0, 6.561, 0.0], [-4.639, 4.92, 2.32], [-4.639, 11.481, 2.32], [0.0, 4.92, 2.32], [-2.32, 9.841, 2.32], [-6.959, 9.841, 2.32], [-2.32, 3.28, 2.32], [-2.32, 8.201, 4.639], [-6.959, 8.201, 4.639], [-2.32, 1.64, 4.639], [-4.639, 6.561, 4.639], [-9.278, 6.561, 4.639], [0.0, 6.561, 4.639], [-4.612, 4.961, 6.998], [-4.636, 11.486, 6.993], [-0.046, 4.864, 6.891], [-2.289, 9.872, 6.936], [-6.961, 9.864, 6.924], [-2.362, 3.24, 6.945], [-4.595, 6.738, 9.201], [2.225, 8.054, 9.214], [-6.985, 8.204, 9.243], [-0.096, 6.444, 9.205], [-4.635, 13.096, 9.33], [-2.224, 8.32, 9.365], [-2.624, 3.417, 11.169], [-0.009, 4.539, 11.302], [-2.166, 10.193, 11.511], [-6.754, 9.675, 11.638], [-4.565, 5.408, 11.702], [-4.622, 11.544, 11.723], [-1.575, 5.858, 13.692], [-6.866, 7.977, 14.052], [1.867, 5.953, 14.278], [-2.388, 8.897, 14.214], [-3.043, 3.168, 14.207], [-4.426, 11.504, 15.105], [-4.678, 8.619, 15.564], [2.288, 3.661, 15.638], [-5.309, 5.302, 15.523], [-0.42, 2.1, 15.735], [-0.159, 5.24, 15.837], [-2.513, 4.368, 16.668], [0.252, 8.081, 16.522], [-2.382, 9.718, 16.724], [2.557, 6.16, 16.822], [-6.895, 7.746, 16.859], [-3.223, 6.981, 17.925], [0.051, 0.422, 18.087], [-6.995, 5.391, 18.086], [-5.287, 10.055, 18.172], [-4.715, 3.846, 18.172], [-2.215, 2.098, 18.208], [0.505, 4.33, 18.347], [2.456, 6.206, 19.447], [-2.386, 9.45, 19.344], [-2.364, 4.574, 19.364], [-6.997, 7.884, 19.387], [-2.367, 7.003, 20.706], [2.283, 3.731, 20.761], [-0.053, 5.4, 20.838], [-4.653, 8.582, 20.707], [-0.73, 2.091, 20.698], [-5.174, 5.365, 20.58], [-3.968, 12.05, 20.611], [0.37, 8.458, 20.417], [-2.388, 4.562, 22.013], [-6.994, 7.794, 21.982], [-2.341, 9.465, 21.969], [2.284, 6.217, 22.029], [-7.071, 5.348, 23.239], [-2.386, 2.116, 23.246], [-4.688, 3.722, 23.221], [-0.046, 0.417, 23.298], [-0.637, 6.969, 23.34], [-5.26, 10.277, 23.153], [0.563, 3.772, 23.279], [-4.033, 7.058, 23.278], [-2.37, 9.415, 24.57], [2.264, 6.275, 24.63], [-7.039, 7.825, 24.561], [-2.348, 4.491, 24.684]]}, "structure_relaxed_in_r2scan": {"lattice_angstrom": [[4.639, 6.561, 0.0], [-9.278, 6.561, 0.0], [-4.717, -0.393, 40.948]], "species": ["La", "La", "La", "Rh", "Rh", "Rh", "Rh", "La", "Rh", "Rh", "Rh", "Rh", "Te", "La", "Rh", "La", "Cd", "Cd", "La", "Te", "Te", "La", "Te", "Te", "Te", "Cd", "Cd", "Te", "Te", "Te", "Cd", "Cd", "Cd", "Te", "Te", "Te", "Cd", "Cd", "Cd", "Te", "Te", "Te", "Cd", "Cd", "Cd", "Te", "Te", "Te", "Cd", "Cd", "Cd", "Te", "Te", "Te", "Cd", "Cd", "Cd", "Te", "Te", "Te", "Cd", "Cd", "Cd", "Te", "Te", "Te", "Cd", "Cd", "Cd", "Cd", "Te", "Te", "Cd", "Cd", "Te", "Cd", "Te", "Cd", "Cd", "Te", "Te", "La", "Te", "Te", "Te", "Te", "La", "Rh", "Rh", "La", "La", "Rh", "Rh", "La", "Rh", "Rh", "Rh", "La", "Rh", "Rh", "La", "Rh", "Rh", "La", "Rh", "Rh", "Rh", "Rh", "Rh", "Rh", "Rh", "Rh", "La", "La", "La", "La", "Rh", "Rh", "Rh", "Rh", "Rh", "Rh", "Rh", "Rh", "La", "La", "La", "La", "Rh", "Rh", "Rh", "Rh"], "cartesian_positions_angstrom": [[-0.867, 5.843, -15.3], [0.649, 2.647, -15.212], [-5.132, 8.834, -15.16], [-2.337, 10.695, -15.237], [-4.564, 12.31, -15.135], [0.015, 9.136, -15.203], [2.296, 7.436, -15.032], [-4.382, 5.436, -14.813], [-2.266, 8.322, -13.785], [-7.074, 6.441, -13.671], [2.885, 4.505, -13.603], [-2.317, 3.293, -13.695], [1.04, 6.313, -12.899], [-0.511, 0.57, -12.609], [0.015, 3.922, -12.534], [-3.187, 9.967, -12.314], [-6.973, 8.755, -12.248], [-2.23, 5.964, -12.339], [0.578, 9.275, -12.042], [-5.51, 5.618, -11.686], [-5.703, 11.111, -10.769], [0.239, 4.134, -10.152], [-2.161, 8.123, -9.598], [-2.203, 1.973, -9.377], [-7.226, 8.1, -9.122], [-4.618, 6.818, -9.185], [-0.269, -0.012, -8.787], [-4.672, 4.955, -7.011], [-4.621, 11.251, -6.766], [-0.001, 5.107, -7.038], [-2.208, 9.62, -7.165], [-7.112, 9.886, -6.864], [-2.277, 3.396, -6.891], [-2.32, 8.201, -4.639], [-6.959, 8.201, -4.639], [-2.32, 1.64, -4.639], [-4.639, 6.561, -4.639], [-9.278, 6.561, -4.639], [0.0, 6.561, -4.639], [-4.639, 4.92, -2.32], [-4.639, 11.481, -2.32], [0.0, 4.92, -2.32], [-2.32, 9.841, -2.32], [-6.959, 9.841, -2.32], [-2.32, 3.28, -2.32], [-2.32, 8.201, 0.0], [-6.959, 8.201, 0.0], [-2.32, 1.64, 0.0], [-4.639, 6.561, 0.0], [-9.278, 6.561, 0.0], [0.0, 6.561, 0.0], [-4.639, 4.92, 2.32], [-4.639, 11.481, 2.32], [0.0, 4.92, 2.32], [-2.32, 9.841, 2.32], [-6.959, 9.841, 2.32], [-2.32, 3.28, 2.32], [-2.32, 8.201, 4.639], [-6.959, 8.201, 4.639], [-2.32, 1.64, 4.639], [-4.639, 6.561, 4.639], [-9.278, 6.561, 4.639], [0.0, 6.561, 4.639], [-4.609, 4.945, 6.966], [-4.631, 11.488, 6.978], [-0.038, 4.872, 6.884], [-2.291, 9.86, 6.954], [-6.958, 9.861, 6.943], [-2.348, 3.235, 6.966], [-4.616, 6.71, 9.181], [2.244, 8.07, 9.231], [-6.976, 8.222, 9.248], [-0.088, 6.468, 9.199], [-4.616, 13.098, 9.324], [-2.245, 8.302, 9.349], [-2.578, 3.438, 11.21], [0.032, 4.567, 11.275], [-2.192, 10.192, 11.504], [-6.742, 9.684, 11.698], [-4.584, 5.373, 11.646], [-4.621, 11.564, 11.708], [-1.532, 5.884, 13.685], [-6.908, 7.954, 14.07], [1.934, 6.02, 14.308], [-2.379, 8.915, 14.23], [-3.066, 3.232, 14.248], [-4.412, 11.466, 15.116], [-4.7, 8.631, 15.486], [2.27, 3.67, 15.57], [-5.318, 5.327, 15.634], [-0.479, 2.051, 15.788], [-0.162, 5.234, 15.812], [-2.48, 4.356, 16.736], [0.201, 8.094, 16.551], [-2.373, 9.729, 16.738], [2.516, 6.191, 16.862], [-7.013, 7.708, 16.802], [-3.3, 7.039, 18.02], [0.068, 0.403, 18.17], [-6.975, 5.415, 18.172], [-5.347, 10.02, 18.11], [-4.707, 3.83, 18.228], [-2.25, 2.075, 18.268], [0.498, 4.311, 18.334], [2.448, 6.174, 19.48], [-2.385, 9.441, 19.344], [-2.378, 4.615, 19.392], [-6.955, 7.837, 19.387], [-2.342, 6.987, 20.755], [2.304, 3.718, 20.762], [-0.028, 5.379, 20.842], [-4.641, 8.608, 20.718], [-0.657, 2.067, 20.71], [-5.196, 5.41, 20.635], [-4.029, 11.959, 20.641], [0.407, 8.494, 20.489], [-2.314, 4.502, 22.032], [-7.001, 7.808, 21.973], [-2.342, 9.471, 21.969], [2.286, 6.202, 22.059], [-7.069, 5.345, 23.227], [-2.375, 2.095, 23.245], [-4.67, 3.74, 23.204], [-0.031, 0.423, 23.306], [-0.606, 6.942, 23.327], [-5.246, 10.274, 23.2], [0.587, 3.747, 23.303], [-3.986, 7.088, 23.274], [-2.296, 9.407, 24.549], [2.289, 6.228, 24.632], [-6.978, 7.79, 24.53], [-2.382, 4.52, 24.672]]}}], "notes_on_the_results": {"notes": ["in cell 1 the two interfaces together are rich in the semiconductor's anions, as the search could choose among a face's endings and add atoms; a real contact with fewer to draw on could have another barrier", "the chemical potentials given are in the middle of the range that the two crystals allow; the search could add or remove atoms at those, as if from a reservoir, and the interface energy includes what that gained; had the two crystals been their only source, with pure elements left over, the same cells would give about 0.4 J/m², or less if those elements reacted in turn", "at electron barriers under 0.12 eV the Fermi level is inside r²SCAN's own conduction band, whose electrons may hold the barrier up", "in its cell the two crystals have mixed, so the interface isn't abrupt: the barrier there is that of the mixed layer found, and not of the contact's own crystal and face, and the interface energy includes the heat of that reaction, as far as this thin cell and short search let it go", "the calculated gap is 0.2 to 0.4 eV narrower than the measured one"]}, "run_times": ["structure search with the learned potential PET-MAD (132 atoms): 562 s on 16 vCPUs (AMD EPYC).", "r²SCAN relaxation in our DFT code (132 atoms): 398 s on 16 vCPUs (Intel Xeon).", "r²SCAN single point in our DFT code (132 atoms): 963 s on 16 vCPUs (AMD EPYC)."]}